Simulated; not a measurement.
{"conductor": "ZrN (rock salt)", "boundary": "Σ35 (513)[11-2] symmetric tilt boundary", "disorientation_deg": 34.0, "series": ["The resistance of grain boundaries in ZrN (rock salt): symmetric tilt about [11-2]", "The resistance of the Σ35 (513)[11-2] symmetric tilt boundary in cubic conductors"], "method": "Landauer transmission at zero bias between two semi-infinite perfect crystals, from plane-wave PAW DFT in our DFT code, in r²SCAN, PBEsol and LAK (the meta-GGA of Lebeda, Aschebrock and Kümmel), all on one structure. The junction's potential comes from a slab of 127 atoms, with about 15 Å or more of each crystal, k-points that span 57 Å or more, Fermi–Dirac occupations at 300 K and no search for lower electronic states. Each crystal's potential comes from a bulk run of its own. The plane waves fade out smoothly around 510 eV in r²SCAN, 480 eV in PBEsol and 570 eV in LAK. The conductance per area, G, is averaged over the electrons' energies at 300 K, with the atoms at rest, and is summed over 535 inequivalent k-points in r²SCAN, which the program refined. With G₁ and G₂ the perfect crystals' ballistic conductances, the specific resistance is 1/G − (1/G₁ + 1/G₂)/2, a formula that takes the arriving electrons' directions to be randomised. 1 fΩ m² is 10⁻¹⁵ Ω m². In r²SCAN, PBEsol and LAK we left out the program's second self-consistent run, at 300 K and on refined k-points.", "structure_found_by": "The clean boundary is flat, ordered and at 0 K. 398 trials on interatomic potentials, ranked by the learned potential PET-MAD, proposed its forms, at the crystal's own composition. r²SCAN relaxed the best in a periodic bicrystal, whose boundaries are about 13 Å apart, and this is the lowest that ended soundly, or the simplest that ties with it. It was then set between two perfect crystals at r²SCAN's lattice, which were held at the offset of that bicrystal's grains, and r²SCAN relaxed the 20 Å between them again, in a slab with about 7 Å or more of each.", "tests": "On 15 ordered grain boundaries in 11 conductors, 25 Å of each crystal in the slab changed the resistance by at most 0.5%. Relaxing a region about 10 Å thicker around each of those boundaries changed its resistance by at most 2%. As a second code, SIESTA with TBtrans repeated 200 of our smaller ordered boundaries in PBEsol, on the same structures and by the same formula. Of those, 95 had a guest, and 183 were drawn at random. It gave no result on 2 more. Our DFT code's whole resistance differed from SIESTA's by a median 1.3%, and by at most 20%.", "lab_check": "We found no usable measurement of the resistance of a boundary or fault in such a compound. On elemental metals' clean boundaries this method missed its lab check, as in earlier studies, since real polycrystals resisted up to several times as much.", "doubts": ["Some of these results are doubtful; see the notes after them."], "results": {"r²SCAN": {"specific_resistance_fOhm_m2": 0.767, "conductance_per_fOhm_m2": 0.605, "perfect_crystal's_ballistic_conductance_per_fOhm_m2": 1.13, "percent_of_channels_reflected": 46.4, "program's_estimate_of_the_k_sum's_error_in_the_conductance_percent": 0.4}, "PBEsol": {"specific_resistance_fOhm_m2": 0.765, "conductance_per_fOhm_m2": 0.6057, "perfect_crystal's_ballistic_conductance_per_fOhm_m2": 1.13, "percent_of_channels_reflected": 46.3, "program's_estimate_of_the_k_sum's_error_in_the_conductance_percent": 0.5}, "LAK": {"specific_resistance_fOhm_m2": 0.765, "conductance_per_fOhm_m2": 0.6053, "perfect_crystal's_ballistic_conductance_per_fOhm_m2": 1.13, "percent_of_channels_reflected": 46.3, "program's_estimate_of_the_k_sum's_error_in_the_conductance_percent": 0.4}}, "range_across_methods_as_percent_of_their_mean": 0.3, "resistivity_that_one_such_boundary_across_a_line_every_10_nm_would_add_uOhm_cm": {"r²SCAN": 7.67, "PBEsol": 7.65, "LAK": 7.65}, "copper_calculated_likewise": {"boundary": "Σ5 (210)[001] symmetric tilt boundary", "specific_resistance_fOhm_m2": {"r²SCAN": 0.142, "PBEsol": 0.14, "LAK": 0.146}, "this_boundary's_over_that": {"r²SCAN": 5.4, "PBEsol": 5.5, "LAK": 5.2}}, "the_boundary": {"about": "In r²SCAN, for the clean boundary in the periodic bicrystal. A bond joins unlike atoms within 2.87 Å. An atom is disturbed if its neighbours lie, as a root mean square, over a tenth of the shortest bond from their places in either grain.", "lattice_constants_A": [4.586, 4.586, 4.586], "energy_J_m2": 2.238, "excess_volume_A3_per_A2": 0.52, "repeat's_area_A2": 31.1, "the_boundary's_plane_is": "a mirror", "disturbed_atoms_per_nm2": 41.8, "net_bonds_missing_per_nm2": 12.9, "shortest_distances_A": {"bicrystal": {"N–N": 2.57, "N–Zr": 2.09, "Zr–Zr": 3.09}, "bulk": {"N–N": 3.24, "N–Zr": 2.29, "Zr–Zr": 3.24}}}, "its_electrons": {"method": "r²SCAN", "percent_reflected_at_0.15_eV_below_the_Fermi_level_at_it_and_0.15_eV_above": [47, 46, 46], "least_and_most_Bader_charge_e": {"between_the_crystals": {"N": [-1.99, -1.79], "Zr": [1.64, 2.07]}, "in_the_lower_crystal": {"Zr": 1.98, "N": -1.98}}}, "structure": {"repeat_in_the_plane_A": [[5.6165, 0.0, 0.0], [-0.9361, 5.538, 0.0]], "lower_crystal": {"fills_the_heights_below_A": 3.167, "vectors_A": [[0.9361, -5.538, 0.0], [5.6165, 0.0, 0.0], [2.8083, -1.4241, 0.7752]], "atoms_A": [["Zr", 2.34, 0.87, 2.973], ["N", 2.34, 2.769, 6.461]]}, "atoms_between_A": [["N", 3.276, 2.926, 3.352], ["Zr", 4.212, 4.979, 3.751], ["N", 0.468, 1.501, 4.136], ["Zr", 1.416, 3.556, 4.525], ["N", 3.277, 0.078, 4.904], ["Zr", 4.208, 2.136, 5.292], ["N", -0.46, 4.187, 5.694], ["Zr", 1.408, 0.704, 6.075], ["N", 2.339, 2.767, 6.451], ["Zr", 3.273, 4.832, 6.84], ["N", 5.161, 1.335, 7.245], ["Zr", 0.478, 3.387, 7.635], ["N", 1.39, 5.468, 8.003], ["Zr", 3.277, 1.985, 8.369], ["N", 4.236, 4.009, 8.805], ["Zr", 0.452, 0.538, 9.24], ["N", 1.399, 2.597, 9.563], ["Zr", 2.358, 4.668, 9.915], ["N", 4.242, 1.182, 10.314], ["Zr", -0.453, 3.221, 10.839], ["N", 0.467, 5.264, 11.189], ["Zr", 2.412, 1.755, 11.381], ["N", 3.346, 3.888, 11.64], ["N", 0.651, 2.328, 12.923], ["Zr", 5.454, 0.211, 12.923], ["Zr", 1.652, 4.351, 12.923], ["N", 3.346, 3.888, 14.205], ["Zr", 2.412, 1.755, 14.464], ["N", 0.467, 5.264, 14.656], ["Zr", -0.453, 3.221, 15.006], ["N", 4.242, 1.182, 15.531], ["Zr", 2.358, 4.668, 15.93], ["N", 1.399, 2.597, 16.282], ["Zr", 0.452, 0.538, 16.605], ["N", 4.236, 4.009, 17.04], ["Zr", 3.277, 1.985, 17.476], ["N", 1.39, 5.468, 17.842], ["Zr", 0.478, 3.387, 18.211], ["N", 5.161, 1.335, 18.6], ["Zr", 3.273, 4.832, 19.005], ["N", 2.339, 2.767, 19.394], ["Zr", 1.408, 0.704, 19.77], ["N", -0.46, 4.187, 20.151], ["Zr", 4.208, 2.136, 20.553], ["N", 3.277, 0.078, 20.941], ["Zr", 1.416, 3.556, 21.32], ["N", 0.468, 1.501, 21.709], ["Zr", 4.212, 4.979, 22.094], ["N", 3.276, 2.926, 22.493]], "upper_crystal": {"fills_the_heights_above_A": 22.678, "vectors_A": [[-0.9361, 5.538, 0.0], [-5.6165, 0.0, 0.0], [-2.8083, 1.4241, 0.7752]], "atoms_A": [["Zr", 2.34, 4.668, 15.896], ["N", 2.34, 2.769, 19.384]]}}, "notes_on_the_results": {"doubts": ["In the transmission's longer slab r²SCAN leaves a force of 0.11 eV/Å on a relaxed atom."]}, "run_times": ["r²SCAN relaxation between two leads, in our DFT code (85 atoms): 121 s on 32 vCPUs (AMD EPYC 9755).", "r²SCAN transmission in our DFT code (127 atoms): 1,117 s on 32 vCPUs (AMD EPYC 9755).", "PBEsol transmission in our DFT code (127 atoms): 1,019 s on 32 vCPUs (AMD EPYC 9755).", "LAK transmission in our DFT code (127 atoms): 2,232 s on 32 vCPUs (Intel Xeon)."]}